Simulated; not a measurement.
{"formula": "K2HgBr2Cl2", "space_group": "Pbam", "property": "orbital make-up of the electronic states", "method": {"name": "r²SCAN+rVV10, with Löwdin's projections of the states", "program": "our DFT code", "known_error": "In our tests on 61 crystals, our DFT code and VASP agreed within 0.05 eV on a centre and 1 point on a share nine times in ten, but another choice of orbitals often changes a share by 10 to 60% of itself, and typically moves a centre by 0.1 eV, or by 0.3 for an early metal's d and 0.7 for a metal's p."}, "notes": ["Our DFT code projects the states on free atoms' orbitals, made orthogonal by Löwdin's method, and our own script averages over energy, so counts and shares are approximate.", "A shell's centre is the mean energy of the middle 80% of its filled states, over all its element's atoms, and its marks are the means around their 10% and 90% points. Its count includes its share of the bonds, so a formally empty shell has one too.", "Energies are from the valence-band top, and states are counted down to −17 eV. A shell may have gaps between its marks, so its centre is a mean and needn't be a level. Weight in a distant band can pull a mark far out, and the centre too.", "The shares of the highest filled and the lowest empty state are means over any states that are degenerate with them. Those within 0.3 eV can differ, since a flatter band nearby can outweigh that state.", "These states are calculated without spin–orbit coupling, which would split Br 4p and Hg 5d.", "The remaining notes are on the crystal's structure and ground state.", "The gap of a halide in r²SCAN+rVV10 is typically 25 to 35% too narrow, by our tests."], "caution": "Some of these results are doubtful; see the notes after them.", "values": {"filled_shells": {"K 3p": {"electrons_per_atom": 6.0, "centre_eV": -11.76, "lower_mark_eV": -11.8, "upper_mark_eV": -11.7}, "Hg 5d": {"electrons_per_atom": 10.0, "centre_eV": -5.22, "lower_mark_eV": -5.6, "upper_mark_eV": -3.9}, "Br 4p": {"electrons_per_atom": 5.7, "centre_eV": -1.02, "lower_mark_eV": -2.9, "upper_mark_eV": -0.2}, "Cl 3p": {"electrons_per_atom": 5.7, "centre_eV": -1.73, "lower_mark_eV": -3.2, "upper_mark_eV": -0.7}}, "shares_within_0.3_eV_of_the_valence_band_top_percent": {"Br 4p": 64, "Cl 3p": 25, "Hg 5d": 10, "the rest": 1}, "shares_within_0.3_eV_of_the_conduction_band_bottom_percent": {"Cl 3p": 16, "Br 4p": 14, "Hg 5d": 1, "the rest": 70}, "shares_of_the_highest_filled_state_percent": {"Br 4p": 91, "Hg 5d": 8, "Cl 3p": 1}, "shares_of_the_lowest_empty_state_percent": {"Cl 3p": 15, "Br 4p": 10, "Hg 5d": 1, "the rest": 74}}, "structure": {"cell": {"a": 7.89, "b": 12.45, "c": 4.296}, "sites": [["K", "4g", 0.0985, 0.3119, 0], ["Hg", "2b", 0, 0, 0.5], ["Br", "4g", 0.2346, 0.055, 0], ["Cl", "4h", 0.1165, 0.8069, 0.5]], "relaxed_in": "r²SCAN+rVV10", "starting_structure": "a calculated one, made by putting other elements into a structure from the Materials Project or the Crystallography Open Database and relaxing it with the learned potential PET-OMat"}, "ground_state": {"method": "r²SCAN+rVV10", "program": "our DFT code", "energy_above_hull_meV_per_atom": 2, "magnetic_order": "none"}, "notes_on_the_results": {"notes": ["The highest energy at which K 3p holds most of the states is −11.59 eV, and the next band begins 5.95 eV above that.", "The rest of the states lies in shells that aren't named, such as most elements' outer s, or in no orbital, as between the atoms. At the conduction-band bottom it is so large that the named shells are a poor description. Most metals' empty p shells aren't projected on, so their neighbours' counts and shares take in part of that weight."]}, "run_times": {"this_property": ["Our DFT code, r²SCAN+rVV10 single point with density of states (14 atoms, 72 k-points, 455-point k-mesh for the density of states): 32 s on 16 vCPUs (Intel Xeon)."]}}